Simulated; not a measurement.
{"fragment": "Ir(CH3C(O)CHC(CH2)O)(acac)2", "formula": "IrC15H20O6", "abbreviations": {"acac": "acetylacetonate, C5H7O2"}, "face": "Ir(100)", "about": "Part of a network of reactions for the thermal atomic layer deposition of Ir on itself. The slab was cut from the crystal at rev-vdW-DF2's lattice (a = 3.859 Å), and is 7.7 Å thick, with its lowest 60% of atoms held. In rev-vdW-DF2 its surface energy is 22% above that of the lowest face that was tried, (111). In rev-vdW-DF2's tests of this slab with Cl, CO and an adatom, a finer k-mesh than the energies' moved an energy of adsorption by up to 0.009 eV (0.5%), a wider cell (where the site was the same) by 0.02 eV (0.9%), and more held layers by 0.06 eV (3.3%), where the percentages are of those energies' mean size. This face is as it was cut. A real clean Ir(100) takes on a denser, nearly hexagonal top layer, which many adsorbates undo, and which wasn't calculated.", "method": "Plane-wave PAW DFT. rev-vdW-DF2 made the structures and vibrations, from starts that learned potentials proposed, and r²SCAN+rVV10, optB88-vdW and RPBE are single points on those structures. optB88-vdW is close kin to rev-vdW-DF2, so their agreement shows little, and RPBE has no dispersion, so it binds large fragments too weakly. A star marks what is adsorbed. Each fragment is alone in its cell on a clean face, where a film that grows is crowded and rough. Energies are electronic, with no zero-point energy unless they say so. The slab is Ir125, with its lowest 75 atoms held, in a cell of 1.86 nm² by 27.5 Å, with a dipole correction. Its k-mesh is 2×2 shifted for structures and 3×3 shifted for energies, which are extrapolated from a Gaussian smearing of 0.2 eV. Each energy had a search for lower electronic states. rev-vdW-DF2's also tested for a magnet, and the other methods have spin only where it found one. Free molecules and solids were relaxed in rev-vdW-DF2 too, in cells and meshes of their own, and each method has one cutoff for them and the slab. Atoms count as bonded within 1.22 times the sum of their covalent radii plus 0.1 Å, and hollows of different stacking aren't told apart. Wavenumbers are with the slab held still, so by the reduced mass the stretch of a bond to one of its atoms is too low, by up to about half where that atom is much the lighter.", "search": "The learned potential PET-MAD relaxed 112 starts, which were made by docking it at random sites. It then tried 96 changes to the lowest. Another learned potential relaxed 144 more starts. DFT relaxed 5 of the proposed structures. Its state came from none of those searches' starts, but from a second search or a saddle's descent.", "known_errors": ["Against 9 binding energies of H, O and small molecules on Ru, Rh and Ir, derived from measurements, the mean absolute error was 0.33 eV (29% of the mean size) in rev-vdW-DF2, 0.49 (43%) in r²SCAN+rVV10, 0.33 (29%) in optB88-vdW and 0.29 (25%) in RPBE. In rev-vdW-DF2, all of them were too strong. RPBE's error is mostly that of NH₃ and two alkanes, which it binds too weakly or not at all. In rev-vdW-DF2, 7 differences between them of over 0.2 eV (0.61 on average) were 25% off, and 100% had the right sign. So rev-vdW-DF2 missed our pass mark (0.2 eV and 25%, with differences under 50% off and 85% right in sign). Trends between faces are barely tested. No measured case had a halogen, a precursor or a large ligand, or was on Mo or a compound.", "In all 26 whole reactions that were checked against tabulated enthalpies (of metal halides, carbonyls and RuO₄), all four methods put the way from the gaseous precursor to the film too far uphill, by a mean 1.6 to 1.9 eV a molecule (47% to 57% of the mean size). Their spread doesn't show this error, and how it's shared among the steps is unknown.", "A random 75 early fragments were searched again, about three times as hard and from another seed. In rev-vdW-DF2 that found a state over 0.1 eV lower (3% of a mean formation energy) in 6 of them, by at most 0.8 eV. The larger ones among them had had about 50 to 65 starts on PET-MAD, where later ones have 112."], "first_starts_that_became_something_else_on_PET-MAD": {"Ir(CH3C(O)CHC(CH2)O)(acac)* + acac*": 8, "Ir(CH3C(O)CC(CH2)O)(acac)2* + H*": 5, "Ir(acac)2* + CH3C(O)CHC(CH2)O*": 3, "Ir(CH3C(O)CHC(CH2)O)(CH3C(O)CC(CH3)O)(acac)* + H*": 2, "others": 9}, "formation_energy_eV": {"reaction": "Ir(solid) + 15 CH4(g) + 6 H2O(g) → Ir(CH3C(O)CHC(CH2)O)(acac)2* + 26 H2(g)", "rev-vdW-DF2": 12.79, "r²SCAN+rVV10": 13.73, "optB88-vdW": 12.36, "RPBE": 20.66, "range": "8.30 eV, 56% of their mean size (1.37 eV without RPBE)", "signs": "agree"}, "in_rev-vdW-DF2": {"bonded": "Ir to 1 Ir; C to 1 Ir (×6); O to 1 Ir (×3); C to 2 Ir (×2)", "bonds_to_the_slab_Å": {"Ir1–Ir(s)": [2.49], "C2–Ir(s)": [2.15], "C7–Ir(s)": [2.19], "C19–Ir(s)": [2.21], "O20–Ir(s)": [2.01], "C21–Ir(s)": [2.35, 2.42], "C23–Ir(s)": [2.11], "C33–Ir(s)": [2.19], "O34–Ir(s)": [2.0], "C35–Ir(s)": [2.32, 2.46], "C37–Ir(s)": [2.13], "O42–Ir(s)": [2.19]}, "own_bonds_Å": {"C2–C5": 1.46, "Ir1–O6": 2.04, "C5–O6": 1.29, "C5–C7": 1.47, "C7–C9": 1.45, "C9–C10": 1.5, "Ir1–O14": 1.97, "C9–O14": 1.28, "C15–C19": 1.51, "C19–O20": 1.35, "C19–C21": 1.47, "C21–C23": 1.49, "C23–C24": 1.52, "Ir1–O28": 2.07, "C23–O28": 1.38, "C29–C33": 1.52, "C33–O34": 1.36, "C33–C35": 1.48, "C35–C37": 1.49, "C37–C38": 1.51, "Ir1–O42": 2.17, "C37–O42": 1.4}, "bader_charge_e": -1.27, "bader_charges_e": {"Ir1": 0.99, "C2": -0.11, "C5": 0.72, "O6": -1.07, "C7": -0.11, "C9": 0.74, "C10": 0.01, "O14": -1.04, "C15": 0.03, "C19": 0.55, "O20": -0.97, "C21": -0.14, "C23": 0.48, "C24": 0.01, "O28": -0.97, "C29": 0.03, "C33": 0.52, "O34": -0.97, "C35": -0.13, "C37": 0.43, "C38": 0.03, "O42": -0.98}, "work_function_eV": {"clean": 5.81, "with_it": 4.48}, "d_band_centre_of_the_bonded_atoms_when_clean_eV": -2.03, "largest_move_of_a_slab_atom_Å": 0.12, "wavenumbers_cm-1": "57 70 94 111 113 119 124 131 136 148 153 158 168 182 188 205 211 217 230 237 238 242 252 260 269 277 283 295 307 313 331 334 339 342 406 417 428 433 437 439 474 494 500 519 531 540 586 593 616 627 638 657 690 732 755 783 831 841 843 899 908 917 924 936 938 976 979 982 986 996 1000 1002 1006 1012 1025 1063 1085 1128 1136 1155 1157 1171 1217 1232 1233 1334 1338 1340 1348 1350 1363 1365 1373 1388 1403 1405 1409 1409 1411 1414 1416 1417 1422 1432 1433 1463 2910 2912 2913 2913 2918 2975 2978 2982 2989 2997 3005 3015 3027 3027 3044 3058 3061 3064 3066 3075", "poses_and_their_eV_above_it_on_the_structures_mesh": [["Ir to 1 Ir; C to 1 Ir (×6); O to 1 Ir (×3); C to 2 Ir (×2)", 0.0], ["Ir to 4 Ir; C to 1 Ir (×4); O to 1 Ir (×3)", 0.35], ["Ir to 1 Ir; C to 1 Ir (×6); O to 2 Ir (×2)", 0.37], ["Ir to 4 Ir; C to 1 Ir (×7); O to 1 Ir (×3)", 0.65], ["Ir to 2 Ir; C to 1 Ir (×6); O to 1 Ir; O to 2 Ir", 0.97]], "structure_Å": "Ir1 0.00 0.00 2.43; C2 3.04 2.99 2.24; H3 3.86 2.37 2.62; H4 3.09 4.03 2.59; C5 1.73 2.37 2.43; O6 1.68 1.11 2.73; C7 0.54 3.21 2.26; H8 0.74 4.27 2.43; C9 -0.74 2.79 2.79; C10 -1.70 3.81 3.33; H11 -1.62 4.76 2.78; H12 -1.43 4.00 4.39; H13 -2.73 3.44 3.29; O14 -1.08 1.57 2.94; C15 -6.08 -1.88 3.05; H16 -7.03 -1.42 2.74; H17 -5.83 -1.52 4.06; H18 -6.19 -2.97 3.07; C19 -4.98 -1.44 2.10; O20 -4.88 -0.10 2.00; C21 -3.80 -2.30 2.00; H22 -4.00 -3.31 2.37; C23 -2.34 -2.00 2.12; C24 -1.65 -2.94 3.09; H25 -0.57 -2.94 2.97; H26 -1.91 -2.63 4.12; H27 -2.01 -3.97 2.93; O28 -1.93 -0.69 2.18; C29 2.70 -5.88 3.07; H30 2.34 -6.88 2.80; H31 2.32 -5.62 4.07; H32 3.80 -5.89 3.08; C33 2.16 -4.87 2.07; O34 0.80 -4.90 2.00; C35 2.86 -3.57 2.01; H36 3.86 -3.66 2.42; C37 2.38 -2.17 2.10; C38 3.17 -1.35 3.09; H39 4.19 -1.74 3.17; H40 2.69 -1.42 4.09; H41 3.22 -0.30 2.81; O42 1.00 -1.90 2.07; Ir(s) 0.34 0.38 -0.01; Ir(s) 3.10 3.11 0.09; Ir(s) 0.31 3.13 0.08; Ir(s) -5.17 -2.36 0.09; Ir(s) -5.12 0.41 0.07; Ir(s) -2.37 -2.42 0.05; Ir(s) 3.06 -5.11 0.09; Ir(s) 0.30 -5.08 0.06; Ir(s) 3.09 -2.29 0.10; Ir(s) 0.32 -2.34 0.03"}, "run_times": ["a search for a fragment's poses with the learned potential PET-MAD (167 atoms): 3,024 s on 16 vCPUs (Intel Xeon).", "relaxations with a learned potential, and not DFT (167 atoms): 36 s on one shared H100.", "rev-vdW-DF2 relaxation of a slab, 6 runs (125 to 167 atoms): 186 to 1,250 s each on 16 vCPUs (AMD EPYC, AMD EPYC 9755, Intel Xeon).", "a run of the DFT code that needed more memory, 2 runs (125 to 167 atoms): 365 to 648 s each on 16 vCPUs (AMD EPYC 9755, Intel Xeon).", "rev-vdW-DF2 single point on a slab, with a search for lower electronic states, 2 runs (125 to 167 atoms): 1,316 to 1,372 s each on 32 vCPUs (AMD EPYC 9755, Intel Xeon).", "r²SCAN+rVV10 single point on a slab, with a search for lower electronic states, 2 runs (125 to 167 atoms): 524 to 1,355 s each on 16 vCPUs (AMD EPYC, AMD EPYC 9755).", "optB88-vdW single point on a slab, with a search for lower electronic states, 2 runs (125 to 167 atoms): 178 to 580 s each on 16 vCPUs (AMD EPYC, AMD EPYC 9755).", "RPBE single point on a slab, with a search for lower electronic states, 2 runs (125 to 167 atoms): 165 to 460 s each on 16 vCPUs (AMD EPYC, AMD EPYC 9755).", "rev-vdW-DF2 single point on a slab, with a search for lower electronic states (125 atoms): 92 s on 16 vCPUs (AMD EPYC).", "rev-vdW-DF2 force constants of an adsorbate by finite differences in the DFT code, 7 runs (167 atoms): 4,418 to 5,332 s each on 16 vCPUs (AMD EPYC 9755)."]}